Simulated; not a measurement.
{"material": "amorphous SiO₂/largely crystalline HfO₂ with an oxide layer of 75% Ge and 25% Sr", "family": "dipole layers between amorphous silica and largely crystalline hafnia", "design": {"dopant": "Ge", "codopant": "Sr", "share": 25}, "added_cations_1e14_per_cm2": {"Ge": 5.44, "Sr": 1.81}, "method": "Learned potentials made this structure. NEP89 quenched the two films, and PET-MAD relaxed them, and then, with every mass set to 25 u, melted the middle of the stack at 5000 K, held it at 3200 K for 4.5 ps, cooled it to 1400 K in 9 ps and then to 100 K, and relaxed it. r²SCAN at 500 eV (PAW, Γ point, dipole correction) then relaxed it for up to 12 steps, towards 0.12 eV/Å. Atoms tagged 0 stayed where the potentials put them, and those tagged 2 moved as one body. The undoped stacks' and crystalline oxides' values were calculated beforehand in the DFT code, with the same PAW files. A threshold shift is the vacuum step of a blank, which is the same stack with a layer of HfO₂, less this stack's.", "check_against_measurements": "This method missed its check: for six elements, differences between mean shifts were 0.32 V off, where 0.25 was allowed and predicting no change gives 0.44. That supports a large change's direction, and not its size. The other quantities are unchecked. No measured shift was compared for Ge. Measured with Sr alone, in other stacks: the most negative of five caps of unknown dose (Kirsch et al., Applied Physics Letters, 2008), whose shifts were 0.25 to 0.6 V in size (Sivasubramani et al., VLSI Symposium 2007).", "limits": "There is no silicon channel, gate metal or fixed charge, and the layer was put at the interface by hand. The potentials have no explicit long-range electrostatics. PET-MAD's energies favour large dipoles more than r²SCAN's do, so it probably exaggerates differences between layers. The slab's free faces can set its gap. The melt's height is fixed by an assumed volume for each oxide, which the added thickness mostly repeats.", "note": "This is one small glass. Its step scatters from glass to glass by 0.6 to 1.2 V, depending on the layer, so only the mean of many is a prediction. A state's shares are as the DFT code divides it among the atoms, and another division would give other shares.", "zero_of_the_shifts": "The blank only adds HfO₂ to HfO₂, which should shift nothing, yet its vacuum step lies 0.26 ± 0.05 V from that of the stack with no layer, for an unknown cause. So the zero of these shifts is unsure by about that much, and those from the blank were mostly more negative than the measured ones.", "threshold_shift_of_all_cells_V": {"mean": -0.5, "standard_error": 0.07, "cells": 128, "mean_from_the_stack_with_no_layer": -0.235}, "r2SCAN": {"vacuum_step_hafnia_less_silica_eV": -1.265, "slab_gap_eV": 3.766, "highest_filled_state_shares": {"O": 0.95, "Si": 0.0, "Hf": 0.05, "Ge": 0.0, "Sr": 0.0}, "lowest_empty_state_shares": {"O": 0.59, "Si": 0.03, "Hf": 0.08, "Ge": 0.28, "Sr": 0.02}, "threshold_shift_V": -0.294, "largest_force_left_eV_per_angstrom": 0.108, "dopants": {"Ge": {"effective_coordination_number": 4.22, "oxygen_bond_angstrom": 1.774, "share_of_its_oxygens_on_Si": 0.38, "share_of_its_oxygens_on_Hf": 0.43}, "Sr": {"effective_coordination_number": 5.38, "oxygen_bond_angstrom": 2.647, "share_of_its_oxygens_on_Si": 0.8, "share_of_its_oxygens_on_Hf": 0.1}}, "Si_O_Si_bridges": 43, "oxygens_on_one_Si": 11, "O_O_bonds": 0}, "structure_from_the_learned_potentials": {"cell_angstrom": [10.5, 10.5, 29.0], "elements": "O O Si O O O O Si Si O O Si O O O Si O O Si Si Si O O Si O O O Si O O Si Si O O O O O Si Si O O O Si Si O O Si O O Si O O O O O O O O O Si O Si Si O O O O Si Si O O Si O Hf O Hf O Hf Hf O O Hf Hf O O O O Hf O O O O O O O Hf O Hf O Hf O Hf O O Hf O O Hf O O O Hf O Hf O O O O O Hf O O O Hf O O O O Hf Hf O Hf Hf Hf O O O Hf O O O O O Hf O O O Ge O O Sr Ge Ge Ge O O Ge O O O O O O Sr Ge O", "tags": "0111010001010011100100100000110011000100101011101110101000011010111101111122111211212222112221121111121221112222222211111211121212211212222112221111111111111111111111", "positions_angstrom": [[2.293, 9.936, 7.145], [7.742, 0.922, 10.141], [7.503, 8.652, 11.237], [2.666, 5.616, 10.641], [10.026, 10.475, 7.35], [7.16, 7.884, 15.499], [7.614, 9.796, 6.041], [3.198, 8.731, 6.55], [0.568, 2.601, 8.618], [5.385, 2.3, 12.887], [9.346, 1.275, 5.253], [4.356, 2.108, 11.607], [1.461, 1.271, 8.626], [9.196, 4.045, 5.384], [6.774, 4.468, 12.894], [6.601, 6.055, 9.73], [7.22, 8.544, 12.857], [6.15, 9.936, 8.197], [1.002, 10.329, 8.044], [7.958, 4.442, 11.774], [3.392, 6.002, 7.427], [3.493, 7.612, 7.703], [8.572, 2.92, 11.764], [0.441, 7.893, 5.75], [5.853, 1.203, 6.235], [0.282, 7.858, 7.392], [1.754, 5.787, 7.493], [6.083, 5.442, 6.692], [7.39, 7.281, 10.387], [4.936, 0.956, 10.59], [0.398, 6.431, 8.202], [9.341, 2.633, 6.174], [9.03, 5.574, 12.211], [4.212, 3.494, 10.793], [2.081, 8.043, 5.478], [0.166, 2.857, 7.076], [4.703, 9.292, 6.069], [3.974, 4.892, 10.039], [6.062, 10.117, 6.58], [10.09, 9.16, 5.169], [4.301, 6.44, 15.184], [6.029, 2.026, 8.696], [3.828, 7.977, 14.934], [9.2, 10.286, 5.945], [0.718, 9.552, 9.487], [1.39, 3.802, 9.29], [10.486, 9.801, 10.914], [9.614, 5.577, 7.606], [10.135, 0.875, 11.309], [6.242, 3.278, 13.861], [9.669, 2.541, 9.408], [6.267, 6.156, 8.135], [2.772, 8.065, 13.653], [4.55, 5.86, 6.225], [3.026, 1.444, 12.211], [10.116, 6.56, 5.238], [7.469, 5.895, 5.919], [5.995, 3.833, 6.696], [8.076, 2.392, 7.153], [6.233, 0.533, 9.544], [6.303, 9.568, 10.663], [9.087, 5.544, 6.03], [8.946, 1.827, 10.623], [3.85, 4.76, 8.396], [9.082, 9.04, 11.068], [0.692, 4.25, 11.778], [5.135, 5.961, 10.421], [1.194, 4.931, 10.462], [6.465, 2.39, 7.178], [7.434, 4.748, 10.263], [0.369, 6.226, 9.792], [6.732, 8.912, 14.377], [8.134, 4.311, 18.263], [8.093, 5.883, 19.667], [4.613, 0.488, 21.822], [8.105, 1.749, 23.401], [1.218, 2.124, 18.202], [0.91, 6.097, 19.785], [6.366, 3.206, 18.354], [6.351, 2.9, 23.829], [4.721, 9.914, 18.221], [4.634, 0.782, 19.71], [9.852, 4.335, 22.298], [9.842, 4.542, 20.182], [4.613, 5.737, 21.816], [9.858, 0.459, 23.775], [1.102, 0.493, 21.817], [4.607, 6.997, 23.398], [9.755, 7.046, 19.605], [4.518, 2.254, 18.191], [9.861, 8.15, 23.828], [8.109, 8.465, 22.014], [4.61, 8.464, 22.009], [7.277, 1.91, 17.132], [2.838, 1.828, 20.046], [4.606, 1.749, 23.401], [6.206, 4.558, 20.03], [6.383, 8.522, 18.571], [3.073, 8.569, 16.198], [10.01, 3.416, 18.346], [0.922, 4.949, 14.27], [1.103, 1.75, 23.399], [10.39, 7.545, 13.625], [1.102, 3.217, 22.008], [1.105, 7.0, 23.394], [4.869, 4.778, 17.748], [4.69, 7.401, 18.138], [8.863, 7.116, 16.342], [6.362, 0.459, 23.772], [4.605, 3.211, 22.006], [2.855, 5.708, 23.76], [9.858, 9.587, 22.301], [8.101, 5.743, 21.817], [2.854, 4.33, 22.295], [8.103, 3.216, 22.01], [1.097, 5.74, 21.814], [10.335, 3.644, 16.386], [3.112, 4.586, 20.123], [6.317, 9.786, 20.224], [3.076, 8.709, 18.202], [9.931, 9.914, 20.213], [2.856, 8.147, 23.826], [1.175, 4.659, 18.416], [4.657, 5.995, 19.645], [7.668, 6.949, 17.942], [6.356, 5.708, 23.774], [6.502, 1.793, 19.763], [6.356, 8.149, 23.831], [2.804, 3.265, 18.607], [6.361, 9.583, 22.303], [8.113, 0.492, 21.819], [1.053, 0.618, 19.631], [8.163, 0.402, 19.687], [6.354, 4.334, 22.3], [6.371, 7.101, 20.07], [9.853, 2.901, 23.828], [2.856, 0.458, 23.768], [8.107, 6.997, 23.402], [2.854, 2.899, 23.826], [2.762, 9.827, 19.994], [1.216, 10.012, 17.743], [1.108, 8.467, 22.004], [9.852, 5.709, 23.77], [2.859, 9.583, 22.301], [7.85, 9.788, 18.124], [1.072, 10.146, 14.675], [5.057, 8.861, 14.275], [7.903, 1.264, 15.655], [9.675, 8.846, 16.126], [9.602, 1.764, 19.388], [3.97, 9.545, 11.805], [0.929, 4.95, 16.083], [9.983, 5.812, 13.647], [1.134, 8.722, 13.63], [7.55, 2.543, 14.495], [0.395, 6.485, 16.693], [4.319, 4.936, 16.04], [7.17, 10.421, 14.802], [2.604, 7.123, 19.417], [2.672, 4.304, 16.325], [9.654, 1.077, 15.959], [5.31, 3.838, 15.111], [1.159, 9.385, 11.992], [0.98, 2.373, 13.099], [0.204, 10.172, 16.267], [8.846, 5.712, 14.954]]}, "structure_after_r2SCAN": {"cell_angstrom": [10.5, 10.5, 29.0], "elements": "O O Si O O O O Si Si O O Si O O O Si O O Si Si Si O O Si O O O Si O O Si Si O O O O O Si Si O O O Si Si O O Si O O Si O O O O O O O O O Si O Si Si O O O O Si Si O O Si O Hf O Hf O Hf Hf O O Hf Hf O O O O Hf O O O O O O O Hf O Hf O Hf O Hf O O Hf O O Hf O O O Hf O Hf O O O O O Hf O O O Hf O O O O Hf Hf O Hf Hf Hf O O O Hf O O O O O Hf O O O Ge O O Sr Ge Ge Ge O O Ge O O O O O O Sr Ge O", "tags": "0111010001010011100100100000110011000100101011101110101000011010111101111122111211212222112221121111121221112222222211111211121212211212222112221111111111111111111111", "positions_angstrom": [[2.293, 9.936, 7.145], [7.709, 0.866, 10.104], [7.519, 8.523, 11.15], [2.667, 5.505, 10.714], [10.026, 10.475, 7.35], [7.014, 7.398, 15.324], [7.614, 9.796, 6.041], [3.198, 8.731, 6.55], [0.568, 2.601, 8.618], [5.436, 1.875, 12.592], [9.346, 1.275, 5.253], [4.27, 1.949, 11.423], [1.461, 1.271, 8.626], [9.196, 4.045, 5.384], [6.694, 4.117, 12.825], [6.562, 5.978, 9.71], [7.237, 8.193, 12.727], [6.15, 9.936, 8.197], [1.002, 10.329, 8.044], [7.832, 4.277, 11.669], [3.392, 6.002, 7.427], [3.493, 7.612, 7.703], [8.586, 2.82, 11.698], [0.441, 7.893, 5.75], [5.853, 1.203, 6.235], [0.282, 7.858, 7.392], [1.754, 5.787, 7.493], [6.083, 5.442, 6.692], [7.43, 7.198, 10.239], [4.756, 0.793, 10.352], [0.398, 6.431, 8.202], [9.341, 2.633, 6.174], [8.807, 5.476, 12.012], [4.257, 3.408, 10.718], [2.081, 8.043, 5.478], [0.166, 2.857, 7.076], [4.703, 9.292, 6.069], [3.977, 4.835, 10.044], [6.062, 10.117, 6.58], [10.09, 9.16, 5.169], [4.328, 5.731, 14.567], [6.029, 2.026, 8.696], [3.75, 7.253, 14.426], [9.2, 10.286, 5.945], [0.7, 9.492, 9.406], [1.341, 3.784, 9.375], [10.491, 9.713, 10.838], [9.614, 5.577, 7.606], [10.133, 0.776, 11.26], [6.292, 2.771, 13.626], [9.662, 2.466, 9.373], [6.267, 6.156, 8.135], [2.834, 7.528, 13.076], [4.55, 5.86, 6.225], [2.91, 1.436, 12.077], [10.116, 6.56, 5.238], [7.469, 5.895, 5.919], [5.995, 3.833, 6.696], [8.076, 2.392, 7.153], [6.202, 0.498, 9.506], [6.32, 9.504, 10.677], [9.087, 5.544, 6.03], [8.946, 1.722, 10.576], [3.85, 4.76, 8.396], [9.081, 8.97, 11.003], [0.55, 4.368, 11.825], [5.096, 5.956, 10.422], [1.168, 4.963, 10.475], [6.465, 2.39, 7.178], [7.244, 4.572, 10.175], [0.401, 6.258, 9.794], [6.6, 8.431, 14.194], [8.01, 3.655, 17.618], [7.973, 5.155, 19.079], [4.491, -0.3, 21.162], [7.983, 0.962, 22.741], [1.085, 1.305, 17.499], [0.722, 5.356, 19.079], [6.263, 2.544, 17.835], [6.229, 2.113, 23.17], [4.573, 9.193, 17.536], [4.534, 0.021, 19.057], [9.729, 3.548, 21.639], [9.742, 3.769, 19.472], [4.491, 4.95, 21.156], [9.736, -0.328, 23.115], [0.98, -0.294, 21.158], [4.485, 6.21, 22.738], [9.598, 6.337, 19.253], [4.452, 1.557, 17.55], [9.739, 7.363, 23.168], [7.987, 7.678, 21.355], [4.488, 7.677, 21.35], [7.68, 1.244, 16.931], [2.727, 1.037, 19.388], [4.484, 0.962, 22.741], [6.135, 3.783, 19.462], [6.295, 7.772, 17.869], [2.794, 7.62, 15.646], [9.791, 2.587, 17.652], [1.131, 4.839, 14.144], [0.981, 0.963, 22.74], [10.548, 7.141, 12.898], [0.98, 2.43, 21.348], [0.982, 6.213, 22.735], [4.868, 4.165, 17.283], [4.565, 6.685, 17.493], [8.873, 6.621, 15.921], [6.24, -0.328, 23.113], [4.483, 2.424, 21.346], [2.733, 4.92, 23.1], [9.736, 8.8, 21.642], [7.979, 4.956, 21.158], [2.732, 3.543, 21.636], [7.981, 2.429, 21.35], [0.975, 4.953, 21.155], [10.347, 3.01, 15.681], [2.98, 3.79, 19.463], [6.221, 9.037, 19.525], [2.954, 7.944, 17.641], [9.792, 9.165, 19.552], [2.733, 7.36, 23.166], [1.032, 3.811, 17.751], [4.487, 5.298, 19.044], [7.64, 6.25, 17.428], [6.234, 4.92, 23.114], [6.362, 1.057, 19.174], [6.233, 7.362, 23.172], [2.671, 2.458, 17.971], [6.239, 8.796, 21.644], [7.991, -0.295, 21.159], [0.914, -0.132, 19.033], [8.054, -0.294, 19.009], [6.232, 3.547, 21.64], [6.215, 6.358, 19.414], [9.731, 2.114, 23.168], [2.733, -0.329, 23.108], [7.985, 6.21, 22.742], [2.732, 2.112, 23.166], [2.682, 9.042, 19.408], [1.112, 9.195, 17.249], [0.986, 7.68, 21.344], [9.73, 4.922, 23.11], [2.736, 8.796, 21.641], [7.835, 9.022, 17.466], [1.344, 9.662, 14.366], [4.958, 8.304, 14.024], [7.94, 0.662, 15.312], [9.789, 8.216, 15.288], [9.584, 1.052, 18.916], [3.984, 9.348, 11.625], [0.874, 4.428, 15.853], [10.192, 5.432, 13.149], [1.246, 8.284, 13.251], [7.593, 1.99, 14.214], [0.233, 5.858, 16.752], [4.289, 4.338, 15.609], [6.882, 9.96, 14.665], [2.518, 6.332, 18.852], [2.675, 3.676, 15.904], [9.695, 0.433, 15.373], [5.386, 3.148, 14.944], [1.234, 9.27, 11.791], [0.915, 2.163, 13.246], [0.241, 9.546, 15.752], [9.086, 5.302, 14.552]]}, "run_times": ["melt and quench of 2 cells with the learned potential PET-MAD, 64 runs (166 atoms): 2,012 to 7,295 s each on 4 vCPUs (AMD EPYC, Intel Xeon).", "r²SCAN relaxation, 128 runs (166 atoms): 103 to 1,021 s each on 16 vCPUs (AMD EPYC, Intel Xeon).", "HSE06 single point, 4 runs (166 atoms): 735 to 802 s each on 16 vCPUs (AMD EPYC, Intel Xeon)."]}